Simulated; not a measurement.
{"formula": "Y4Pt3Zn", "space_group": "Imm2", "property": "plasma frequency and Fermi velocity", "method": {"name": "r²SCAN", "program": "The DFT code and BoltzTraP2 26.3.1", "known_error": "In our tests on 28 metals, its plasma frequencies missed the measured ones by 13% in the median and were mostly too high, most of all in the magnets Fe and FeSn, at 1.7 and 2.6 times the measured."}, "notes": ["BoltzTraP2 interpolated the bands from 507 irreducible k-points. The sums over the Fermi surface are at 300 K, without spin–orbit coupling. The plasma frequency is Drude's, unscreened. All electrons are taken to have one mean free path λ, which isn't calculated. Correlations that make electrons heavier are left out."], "structure": {"cell": {"a": 3.975, "b": 4.185, "c": 21.749}, "sites": [["Y", "2a", 0, 0, 0], ["Y", "2a", 0, 0, 0.3933], ["Y", "2b", 0, 0.5, 0.1361], ["Y", "2b", 0, 0.5, 0.7468], ["Pt", "2a", 0, 0, 0.5262], ["Pt", "2a", 0, 0, 0.8618], ["Pt", "2b", 0, 0.5, 0.6153], ["Zn", "2b", 0, 0.5, 0.2834]], "relaxed_in": "r²SCAN", "starting_structure": "a calculated one, made by putting other elements into a structure from the Materials Project or the Crystallography Open Database and relaxing it with the learned potential PET-OMat"}, "values": {"plasma_frequency_eV": 3.0, "rms_fermi_velocity_1e5_m_per_s": 3.48, "resistivity_times_mean_free_path_1e-16_ohm_m2": 20.7, "lowest_plasma_frequency_eV": 2.05, "highest_plasma_frequency_eV": 3.41, "resistivity_times_mean_free_path_along_best_axis_1e-16_ohm_m2": 16.2, "resistivity_times_mean_free_path_along_worst_axis_1e-16_ohm_m2": 42.4}, "ground_state": {"method": "r²SCAN", "program": "dft", "energy_above_hull_meV_per_atom": 27, "magnetic_order": "none"}, "notes_on_the_results": {"notes": ["The plasma frequency is 3.41 eV along a, 3.35 along b and 2.05 along c, with a root mean square of 3.00. On their own k-mesh, these sums have 0.64 states per eV and atom at the Fermi level.", "The resistivity times λ is 16.2 × 10⁻¹⁶ Ω m² along b, 16.9 along a and 42.4 along c, with a harmonic mean of 20.7.", "The remaining notes are on the crystal's structure and ground state.", "Another structure of this formula, one from Alexandria in space group Pmm2, lies 27 meV per atom below the crystal."]}, "run_times": {"this_property": ["r²SCAN single point with band energies (8 atoms, 240 k-points, bands at 93 k-points): 31 s on 4 vCPUs (AMD EPYC).", "r²SCAN single point with band energies, 4 runs (8 atoms, 240 k-points): from 16 s (bands at 206 k-points) to 31 s (bands at 507 k-points) on 16 vCPUs (AMD EPYC), summing to 91 s.", "BoltzTraP2, band interpolation and Boltzmann transport, 3 runs (8 atoms, 7 bands): from 4 s (93 irreducible k-points) to 5 s (507 irreducible k-points) on 4 vCPUs (AMD EPYC), summing to 13 s.", "Together these used 27 vCPU-minutes."]}}